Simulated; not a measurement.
{"formula": "Pt7InAs2", "space_group": "I4/mmm", "property": "orbital make-up of the electronic states", "method": {"name": "r²SCAN, with Löwdin's projections of the states", "program": "our DFT code", "known_error": "In our tests on 61 crystals, our DFT code and VASP agreed within 0.05 eV on a centre and 1 point on a share nine times in ten, but another choice of orbitals often changes a share by 10 to 60% of itself, and typically moves a centre by 0.1 eV, or by 0.3 for an early metal's d and 0.7 for a metal's p."}, "notes": ["Our DFT code projects the states on free atoms' orbitals, made orthogonal by Löwdin's method, and our own script averages over energy, so counts and shares are approximate.", "A shell's centre is the mean energy of the middle 80% of its filled states, over all its element's atoms, and its marks are the means around their 10% and 90% points. Its count includes its share of the bonds, so a formally empty shell has one too.", "Energies are from the Fermi level, and states are counted down to −12 eV, or −17 for In 5s, In 5p, As 4s and As 4p. A shell may have gaps between its marks, so its centre is a mean and needn't be a level. Weight in a distant band can pull a mark far out, and the centre too.", "Densities of states are of both spins, and are converged to about 5%, except beside narrow peaks and in dips. Those at the Fermi level are averaged over about 0.1 eV, so beside a steep edge they take in its tail.", "The rest of the states lies in shells that aren't named, such as most elements' outer s, or in no orbital, as between the atoms. Most metals' empty p shells aren't projected on, so their neighbours' counts and shares take in part of that weight.", "These states are calculated without spin–orbit coupling, which would split In 5p and Pt 5d."], "values": {"filled_shells": {"Pt 5d": {"electrons_per_atom": 9.0, "centre_eV": -3.47, "lower_mark_eV": -6.0, "upper_mark_eV": -1.4}, "In 5s": {"electrons_per_atom": 1.1, "centre_eV": -7.02, "lower_mark_eV": -9.2, "upper_mark_eV": -1.2}, "In 5p": {"electrons_per_atom": 2.1, "centre_eV": -4.81, "lower_mark_eV": -7.8, "upper_mark_eV": -1.5}, "As 4s": {"electrons_per_atom": 1.6, "centre_eV": -12.7, "lower_mark_eV": -13.8, "upper_mark_eV": -4.4}, "As 4p": {"electrons_per_atom": 3.4, "centre_eV": -5.75, "lower_mark_eV": -7.7, "upper_mark_eV": -1.5}}, "states_at_the_fermi_level_per_eV_per_atom": 0.28, "mean_states_per_eV_per_atom_in_ranges_from_the_fermi_level": {"−1.5 to 0 eV": 0.55, "−0.3 to 0 eV": 0.32, "0 to 0.3 eV": 0.25, "0 to 1.5 eV": 0.41}, "shares_at_the_fermi_level_percent": {"Pt 5d": 59, "As 4p": 16, "In 5p": 4, "In 5s": 3, "As 4s": 3, "the rest": 14}, "states_at_the_fermi_level_per_eV_per_atom_of_its_element": {"Pt 5d": 0.24, "In 5s": 0.094, "In 5p": 0.13, "As 4s": 0.047, "As 4p": 0.22}}, "structure": {"cell": {"a": 3.969, "c": 21.147}, "sites": [["Pt", "2a", 0, 0, 0], ["Pt", "4d", 0, 0.5, 0.25], ["Pt", "8g", 0, 0.5, 0.0979], ["In", "2b", 0, 0, 0.5], ["As", "4e", 0, 0, 0.1714]], "relaxed_in": "r²SCAN", "starting_structure": "a calculated one from the Alexandria database"}, "ground_state": {"method": "r²SCAN", "program": "our DFT code", "energy_above_hull_meV_per_atom": 57, "magnetic_order": "none"}, "repeats": [{"of": "the analysis of the shells", "report": ["Our own script projected VASP's r²SCAN states of our DFT code's structure on free atoms' orbitals, made orthogonal by Löwdin's method, so counts and shares are approximate.", "Filled states per atom, of the shells that this analysis covers, with their centre, and in brackets their mean energies around the 10% and the 90% mark: Pt 5d, 9.0 electrons at −3.46 eV (−5.97 to −1.38); In 5s, 1.1 electrons at −6.94 eV (−9.23 to −1.11); In 5p, 2.1 electrons at −4.78 eV (−7.77 to −1.41); As 4s, 1.6 electrons at −12.75 eV (−13.77 to −4.72); As 4p, 3.4 electrons at −5.74 eV (−7.73 to −1.46).", "Energies are from the Fermi level, and states are counted down to −12 eV, or −17 for In 5s, In 5p, As 4s and As 4p. A shell may have gaps between its marks, and a little weight in a distant band can pull either one far out."]}, {"of": "the analysis of the Fermi level", "report": ["Our own script projected VASP's r²SCAN states of our DFT code's structure on free atoms' orbitals, made orthogonal by Löwdin's method, so counts and shares are approximate.", "States at the Fermi level, per eV and per atom of each element: Pt 5d 0.236, In 5s 0.098, In 5p 0.129, As 4s 0.046 and As 4p 0.223. So the states there are 59% Pt 5d, 3% In 5s, 5% In 5p, 3% As 4s, 16% As 4p and 14% in other orbitals.", "All the states, of both spins, per eV and atom: 0.280 at the Fermi level. Below it they average 0.325 over 0.3 eV and 0.548 over 1.5 eV, and above it 0.245 and 0.415.", "Within 1.5 eV of the Fermi level, and averaged over about 0.1 eV, that density is highest (0.77) at −1.10 eV. It is lowest (0.17) at +0.35 eV."]}], "notes_on_the_results": {"notes": ["Within 1.5 eV of the Fermi level the density of states, per eV and atom and averaged over about 0.1 eV, is highest (0.77) at −1.10 eV. Within 1.5 eV of the Fermi level it is lowest (0.17) at +0.35 eV."]}, "run_times": {"this_property": ["Our DFT code, r²SCAN single point with density of states (10 atoms, 9×9×9 k-mesh, 17×17×17 k-mesh for the density of states): 31 s on 16 vCPUs (AMD EPYC)."]}}